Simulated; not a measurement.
{"formula": "FeRh2S4", "space_group": "Fd-3m", "property": "phonon spectrum", "method": {"name": "harmonic phonons by finite displacements in r²SCAN", "program": "The DFT code for the forces and phonopy 4.13 for the interpolation, with our own scripts for the force constants and sums"}, "notes": ["Its magnetic state has less symmetry than its space group, as has any distortion that comes with it, which can split modes, and where it makes two kinds of one named point, the softer is listed.", "The zone's boundary is listed only where a wave doubles the cell.", "A negative frequency is an imaginary one.", "Wavevectors q are in the reciprocal axes of the conventional cell.", "The remaining notes are on the crystal's structure and ground state.", "r²SCAN's large moments can open a gap in a chalcogenide or pnictide of Fe, Co or Ni that is really a metal, as FeSe is, though a real gap may also be over twice as wide.", "r²SCAN can choose the wrong magnetic order, or give one to a crystal that really has none."], "caution": "Some of these results are doubtful; see the notes after them.", "structure": {"origin_choice": 2, "cell": {"a": 9.891}, "sites": [["Fe", "8a", 0.125, 0.125, 0.125], ["Rh", "16d", 0.5, 0.5, 0.5], ["S", "32e", 0.2602, 0.2602, 0.2602]], "relaxed_in": "r²SCAN", "starting_structure": "a calculated one from the Materials Project"}, "values": {"has_imaginary_modes": null, "most_imaginary_frequency_cm-1": null, "most_imaginary_at": null, "highest_frequency_cm-1": null, "optical_frequencies_at_gamma_cm-1": null, "frequencies_at_zone_boundary_cm-1": null, "dispersion_cm-1": null, "density_of_states": null, "mean_frequency_cm-1": null, "zero_point_energy_meV_per_atom": null, "vibrational_entropy_J_per_K_mol_atoms": null, "isochoric_heat_capacity_J_per_K_mol_atoms": null}, "ground_state": {"method": "r²SCAN", "program": "dft", "energy_above_hull_meV_per_atom": 0, "magnetic_order": "antiferromagnetic", "kind_of_order_is_decided_in_this_method": false}, "notes_on_the_results": {"notes": ["Harmonic force constants are symmetric, but those from this crystal's frozen waves depart from that by up to 2 eV/Å², where under 0.01 is usual. So the waves' forces are unsound, perhaps because the electrons didn't keep one state as the atoms moved, and they don't show whether the crystal would distort. None of the spectrum's numbers counts as a value.", "The force constants are from frozen waves at 4 distinct wavevectors, on a superlattice that is at least 13 Å across. One more wave was calculated, where the interpolation was imaginary.", "With so small a gap the electrons are smeared by 0.15 eV, as a metal's are, which can put some of them across it.", "The band gap in r²SCAN is too small for Born charges, so the LO–TO splitting is left out near Γ, and the top of each band of modes may be too low. So may the highest frequency, and any gap between the bands may be too wide or not be real.", "There are imaginary modes at 2 of the 5 wavevectors that were calculated. The lowest calculated mode is 147i cm⁻¹ at q = (2/5, 2/5, 2/5). It has 61% of its kinetic energy on S and 32% on Rh.", "The sums over the modes don't count as values, since they need every mode to be real. With every imaginary mode taken as a real one of the same size, the sums over the zone give a mean frequency of 242 cm⁻¹, a zero-point energy of 45.1 meV per atom, and at 298 K an entropy of 25.0 and a heat capacity of 22.0 J/(K·mol of atoms).", "The forces are those of its calculated antiferromagnetic order at 0 K.", "The dispersion's lines are in the reciprocal axes of the conventional cell, and run from Γ up to the wave that doubles the primitive cell. A point with * is interpolated, which is least sure for the lowest branches, and can make a real mode imaginary. The moments make some equivalent directions unlike. Each line is only one of those, and its indices don't say which. Here the interpolation may well make the lowest modes too soft. Without the LO–TO splitting, its longitudinal modes may be too low at ζ = 0, and any interpolated point is less sure.", "The remaining notes are on the crystal's structure and ground state.", "Learned potentials relaxed some other structures of this formula and put them higher, and DFT didn't calculate them, so one may still be lower.", "The magnetic order is undecided, since the states that were compared may fill their orbitals differently.", "A distortion to a lower symmetry strains the crystal by up to 0.4% and shifts atoms by up to 0.01 Å, which is averaged out in the structure that is given."], "on_the_method": {"known_error": "This calculation's forces are unsound, so the errors that the method had in our tests don't apply to it."}}, "run_times": {"this_property": ["r²SCAN single point, 36 runs (spin-polarised): from 34 s (14 atoms, 8×8×8 k-mesh) to 7.2 min (28 atoms, 256 k-points) on 16 vCPUs (AMD EPYC), summing to 2.9 h.", "r²SCAN single point, 13 runs (70 atoms, 96 k-points, spin-polarised): 5.9 to 9.6 min each on 32 vCPUs (AMD EPYC), summing to 1.8 h.", "phonopy, phonon spectrum and thermal properties from given force constants (14 atoms): 3 s on 4 vCPUs (AMD EPYC).", "phonopy, phonon density of states from given force constants (14 atoms): 2 s on 4 vCPUs (AMD EPYC).", "phonopy, phonon dispersion from given force constants (14 atoms): 2 s on 4 vCPUs (AMD EPYC).", "Together these used 105 vCPU-hours."]}}